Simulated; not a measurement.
{"formula": "Sc5Rh2", "space_group": "Ibam", "property": "plasma frequency and Fermi velocity", "method": {"name": "r²SCAN", "program": "The DFT code and BoltzTraP2 26.3.1", "known_error": "In our tests on 28 metals, its plasma frequencies missed the measured ones by 13% in the median and were mostly too high, most of all in the magnets Fe and FeSn, at 1.7 and 2.6 times the measured."}, "notes": ["BoltzTraP2 interpolated the bands from 308 irreducible k-points. The sums over the Fermi surface are at 300 K, without spin–orbit coupling. The plasma frequency is Drude's, unscreened. All electrons are taken to have one mean free path λ, which isn't calculated. Correlations that make electrons heavier are left out.", "These are the figures of the magnetic order that is given, and can change much with that order."], "caution": "The crystal's structure or ground state is in some doubt; see the notes after the results.", "structure": {"cell": {"a": 6.485, "b": 13.886, "c": 6.262}, "sites": [["Sc", "4a", 0, 0, 0.25], ["Sc", "8g", 0, 0.2265, 0.25], ["Sc", "8j", 0.1395, 0.4104, 0], ["Rh", "8j", 0.2436, 0.6272, 0]], "relaxed_in": "r²SCAN", "starting_structure": "a calculated one from the Alexandria database"}, "values": {"plasma_frequency_eV": 2.01, "rms_fermi_velocity_1e5_m_per_s": 1.72, "resistivity_times_mean_free_path_1e-16_ohm_m2": 22.7, "lowest_plasma_frequency_eV": 1.72, "highest_plasma_frequency_eV": 2.4, "resistivity_times_mean_free_path_along_best_axis_1e-16_ohm_m2": 15.8, "resistivity_times_mean_free_path_along_worst_axis_1e-16_ohm_m2": 29.7, "spin_polarisation_of_current_percent": 13}, "ground_state": {"method": "r²SCAN", "program": "dft", "energy_above_hull_meV_per_atom": 47, "magnetic_order": "ferromagnetic", "kind_of_order_is_decided_in_this_method": false}, "notes_on_the_results": {"notes": ["The plasma frequency is 2.40 eV along a, 1.85 along b and 1.72 along c, with a root mean square of 2.01.", "The resistivity times λ is 15.8 × 10⁻¹⁶ Ω m² along a, 28.3 along c and 29.7 along b, with a harmonic mean of 22.7.", "The mean plasma frequency is 1.51 eV for the majority spin and 1.33 eV for the minority spin, which add in squares. In these sums the two spins have 0.62 and 0.43 states per eV and atom, with root-mean-square velocities of 1.68 and 1.77 × 10⁵ m/s. With one relaxation time, the current's spin polarisation is 13%, in favour of the majority spin.", "The remaining notes are on the crystal's structure and ground state.", "Another structure of this formula, one from Alexandria in space group C2/c, lies 28 meV per atom below the crystal.", "The magnetic order is undecided, since the lowest states are too close to rank with confidence. DFT often gives a metal weak moments that the real one lacks, so this one's may not be real."]}, "run_times": {"this_property": ["r²SCAN single point with band energies, 5 runs (14 atoms, 320 k-points, spin-polarised): from 28 s (bands at 54 k-points) to 74 s (bands at 320 k-points) on 16 vCPUs (AMD EPYC), summing to 4.5 min.", "BoltzTraP2, band interpolation and Boltzmann transport, 3 runs (14 atoms, 17 bands): from 5 s (54 irreducible k-points) to 6 s (308 irreducible k-points) on 4 vCPUs (AMD EPYC), summing to 17 s.", "Together these used 73 vCPU-minutes."]}}